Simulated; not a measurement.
{"formula": "Ti2PtP2", "space_group": "P6_3/mmc", "property": "relaxed structure and formation energy", "method": {"name": "r²SCAN", "program": "dft", "known_error": "On compounds other than oxides and halides in our tests, it missed measured formation enthalpies by 0.06 eV per atom and volumes by 1.6% on average. Its competing phases and elements may have used any of our builds. Put on one zero, their energies agreed within 0.13 meV per atom in nine of ten, but about one magnetic run in fifty ended in another state."}, "notes": ["The values with spin–orbit coupling rest on a further run, with no atom moved. All the others leave it out.", "The hull is built from a list of measured and predicted phases of these elements, in the same method. Most of those were relaxed by a learned potential and then loosely by DFT, which in a few left the potential's cell as it was.", "In our tests the cohesive energies of 22 transition metals missed by 0.4 eV per atom on average, and a compound carries its elements' errors in proportion.", "The states at the Fermi level are averaged over about 0.1 eV.", "A label such as P1 counts that element's sites, in the structure's order.", "The formation energy is relative to ω-Ti (lower in r²SCAN than its usual form), fcc Pt and black P (measured enthalpies usually start from red P or else from white P, which lies higher).", "Our list of phases has no other structure of this formula, so none was compared."], "structure": {"cell": {"a": 3.84, "c": 12.339}, "sites": [["Ti", "4f", "1/3", "2/3", 0.5989], ["Pt", "2b", 0, 0, 0.25], ["P", "2a", 0, 0, 0], ["P", "2c", "1/3", "2/3", 0.25]], "relaxed_in": "r²SCAN", "before_relaxation": {"source": "a guess, made by putting other elements into a known structure and scaling its cell", "space_group": "P6_3/mmc", "cell": {"a": 3.693, "c": 12.976}, "sites": [["Ti", "4f", "1/3", "2/3", 0.6112], ["Pt", "2b", 0, 0, 0.25], ["P", "2a", 0, 0, 0], ["P", "2c", "1/3", "2/3", 0.25]]}}, "values": {"formation_energy_eV_per_atom": -0.992, "energy_above_hull_meV_per_atom": 187, "cohesive_energy_eV_per_atom": 5.36, "band_gap_eV": 0.0, "states_at_fermi_level_per_eV_per_atom": 0.37, "unenhanced_sommerfeld_coefficient_mJ_per_K2_per_mol_of_atoms": 0.86, "density_g_per_cm3": 7.44, "volume_Å3_per_atom": 15.75, "magnetic_order": "none", "formation_energy_with_spin_orbit_eV_per_atom": -0.987, "band_gap_with_spin_orbit_eV": 0.0, "states_at_fermi_level_with_spin_orbit_per_eV_per_atom": 0.37, "dimensions_of_bonding": 3, "is_polar": false, "nearest_neighbours_Å": {"Pt–P": 2.22, "Ti–P": 2.53}, "neighbours": {"Ti": "6 P (3 at 2.53 and 3 at 2.90 Å), 3 Pt at 2.90 Å and 3 Ti at 3.30 Å [TiP₆ octahedron, uneven bonds, angles 83 to 99°]", "Pt": "5 P (3 at 2.22 and 2 at 3.08 Å) and 6 Ti at 2.90 Å [PtP₃ trigonal plane]", "P1": "6 Ti at 2.53 Å and 2 Pt at 3.08 Å", "P2": "3 Pt at 2.22 Å and 6 Ti at 2.90 Å"}, "shortest_distances_of_other_pairs_Å": {"Pt–Pt": 3.84}, "lowest_mixture_of_other_formulas": [{"formula": "TiP", "space_group": "P6_3/mmc", "share_of_atoms": 0.686, "formation_energy_eV_per_atom": -1.314, "structure_is_from": "the Materials Project"}, {"formula": "TiPt3", "space_group": "P6_3/mmc", "share_of_atoms": 0.229, "formation_energy_eV_per_atom": -0.919, "structure_is_from": "the Materials Project"}, {"formula": "PtP2", "space_group": "Pa-3", "share_of_atoms": 0.086, "formation_energy_eV_per_atom": -0.794, "structure_is_from": "the Materials Project"}], "energy_above_that_mixture_meV_per_atom": 187}, "notes_on_the_results": {"notes": ["DFT reaches this structure both by itself and after a learned potential has taken the relaxation's first steps. No distortion of lower symmetry was looked for, except any that an order of spins or orbitals brings, so the crystal may be unstable against one.", "Through its 6 P, Ti shares faces with 1 Ti and 3 Pt, edges with 9 Ti, and corners with 9 Ti (Ti–P–Ti 135 to 180°) and 6 Pt. Through its 5 P, Pt shares faces with 6 Ti, and corners with 12 Ti and 8 Pt (Pt–P–Pt 120 to 180°).", "No lower state came from starting with parallel spins."]}, "run_times": {"relaxation_and_ground_state": ["The learned potential PET-MAD, first guess at the structure, which DFT may not use (10 atoms): 11 s on 4 vCPUs (AMD EPYC).", "r²SCAN single point, 6 runs (10 atoms): from 7 s (243 k-points, light settings) to 11 s (676 k-points) on 4 vCPUs (AMD EPYC), summing to 55 s.", "r²SCAN relaxation, 2 runs (10 atoms, 6 steps): 10 s (300 k-points) and 10 s (192 k-points) on 4 vCPUs (AMD EPYC).", "r²SCAN single point with band energies (10 atoms, 400 k-points, bands at 152 k-points): 8 s on 16 vCPUs (AMD EPYC).", "r²SCAN single point with density of states (10 atoms, 192 k-points, 1,536-point k-mesh for the density of states): 15 s on 4 vCPUs (AMD EPYC).", "r²SCAN+SOC single point with density of states (10 atoms, 192 k-points, 1,536-point k-mesh for the density of states): 18 s on 16 vCPUs (AMD EPYC).", "Together these used 14 vCPU-minutes."]}}